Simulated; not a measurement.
{"formula": "CaHfBi2", "space_group": "R3m", "property": "Bader charges", "method": {"name": "r²SCAN+rVV10, with Bader's analysis of the density", "program": "our DFT code", "known_error": "In our tests on over 100 crystals, our DFT code's and VASP's mean charges of an element differed by 0.01 e in the median, and by about 0.3 e at most, in perchlorates, where our DFT code's match a calculation with all the electrons."}, "notes": ["Sites are numbered by element in the order of the structure's list, and are given only where an element's atoms differ by 0.05 e or more.", "A Bader charge is not an oxidation state: in a salt it's usually smaller, and in an alloy it also counts how the atoms share the space.", "Our own script averages the atoms' charges, and gives any maximum of the density on a bond between two like atoms of a non-metal or metalloid to those atoms.", "Electrons between the atoms, as in an electride, count as an atom's unless the density has a maximum there.", "The values leave out spin–orbit coupling."], "structure": {"cell": {"a": 4.264, "c": 22.689}, "sites": [["Ca", "3a", 0, 0, 0], ["Hf", "3a", 0, 0, 0.1696], ["Bi", "3a", 0, 0, 0.576], ["Bi", "3a", 0, 0, 0.7604]], "relaxed_in": "r²SCAN+rVV10", "starting_structure": "a calculated one from the Alexandria database"}, "values": {"mean_charges_e": {"Ca": 1.38, "Hf": 1.54, "Bi": -1.46}, "charges_of_unlike_sites_e": {"Bi1": -1.5, "Bi2": -1.42}, "mean_basin_volumes_Å3": {"Ca": 15.8, "Hf": 17.3, "Bi": 43.0}}, "ground_state": {"method": "r²SCAN+rVV10", "program": "our DFT code", "energy_above_hull_meV_per_atom": 55, "magnetic_order": "none"}, "notes_on_the_results": {"notes": ["The remaining notes are on the crystal's structure and ground state.", "The crystal lies 55 meV per atom above another structure of this formula, one built by analogy with a form of CaHfSb₂, in space group R-3m."]}, "run_times": {"this_property": ["Our DFT code, r²SCAN+rVV10 single point with Bader charges (4 atoms, 2,048 k-points): 36 s on 4 vCPUs (AMD EPYC)."]}}